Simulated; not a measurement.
{"formula": "Gd3RuO7", "space_group": "Cmcm", "property": "refractive index and optical absorption", "method": {"name": "r²SCAN by independent particles, moved to HSE06's gap, without excitons, local fields, phonons or spin–orbit coupling", "program": "dft", "known_error": "We have no test on magnets, and in our tests on 54 other crystals with direct gaps over 1.2 eV, it missed the refractive index measured below the gap by 3% on average."}, "notes": ["The onsets share the error of HSE06's gap. In our one test on a magnet of a 4d or 5d metal HSE06's gap was about 2 eV wider than the measured one, and in 44 magnetic insulators of 3d metals it missed by 0.7 eV on average.", "The remaining notes are on the crystal's structure and ground state.", "r²SCAN can choose the wrong magnetic order, or give one to a crystal that really has none."], "caution": "Some of these results are doubtful; see the notes after them.", "structure": {"cell": {"a": 10.631, "b": 7.301, "c": 7.422}, "sites": [["Gd", "4a", 0, 0, 0], ["Gd", "8g", 0.2235, 0.3006, 0.25], ["Ru", "4b", 0, 0.5, 0], ["O", "4c", 0, 0.4148, 0.25], ["O", "8g", 0.1322, 0.0249, 0.25], ["O", "16h", 0.1269, 0.3123, 0.5387]], "relaxed_in": "r²SCAN", "starting_structure": "a calculated one from the Materials Project"}, "values": {"refractive_index_at_long_wavelengths": 2.33, "electronic_permittivity": 5.43, "refractive_index_at_589_nm": 2.5, "refractive_index_at_589_nm_by_polarisation": {"along a": 2.54, "along b": 2.48, "along c": 2.47}, "birefringence_at_long_wavelengths": 0.036, "birefringence_at_589_nm": 0.066, "abbe_number": null, "onset_of_direct_absorption_at_1_per_μm_eV": 2.4, "onset_above_band_gap_eV": 0.07, "onset_of_direct_absorption_at_10_per_μm_eV": 2.83, "direct_absorption_at_589_nm_per_μm": 0, "efficiency_of_an_ideal_solar_cell_0.5_μm_thick_by_direct_absorption_percent": 13.6}, "ground_state": {"method": "r²SCAN", "program": "dft", "energy_above_hull_meV_per_atom": 0, "magnetic_order": "antiferromagnetic"}, "notes_on_the_results": {"notes": ["Every transition is moved up by 1.21 eV, which makes the least direct gap 2.34 eV, as in HSE06. That is also its band gap, to within 0.02 eV.", "The transition across r²SCAN's least direct gap is forbidden or nearly so: its Kane energy 2|p|²/m is under 0.01 eV. No transition at that point up to 3.0 eV higher has a mean Kane energy of 1 eV.", "Some polarisation reaches 1 per μm at 2.39 eV, and at 2.49 eV all of them do, a spread of 0.10 eV. By axis, it is first reached at 2.39 eV along a, 2.49 eV along b and 2.45 eV along c.", "Up to 9 eV, the mean ε₂, smoothed, has peaks of 1.7 at 2.9 eV, 4.7 at 4.0 eV and 4.7 at 6.9 eV.", "The mean index rises by 0.1939 from 656 to 486 nm, for an Abbe number of 7.7, which doesn't count, since the crystal absorbs at or near those wavelengths.", "Sunlight (AM1.5G) offers 8.4 mA/cm² above the band gap of 2.34 eV, of which a film 500 nm thick on a mirror, with no reflection at its front, absorbs 7.2. With only the radiative loss of a perfect absorber with that gap, a film's efficiency would be 13.6%. That is as uncertain as the absorption near the edge.", "The shift exceeds the gap that it corrects, so the strength of the absorption near the edge is uncertain. Where that absorption is strong, the index is uncertain too, even at long wavelengths. In a magnet one shift for all transitions is crude, and those within an ion's own shell, which colour many such crystals, are missing. r²SCAN misplaces the f levels of Gd, so the transitions from or to them are unreliable.", "The remaining notes are on the crystal's structure and ground state.", "Without a U, the gap in r²SCAN of a compound with moments on an open d shell can be several times too narrow.", "The ground state leaves out spin–orbit coupling, which is strong on Ru, and can change or remove the moments, and with them the order and any gap."]}, "run_times": {"this_property": ["HSE06 single point with band energies (44 atoms, 18 k-points, bands at 2 k-points, spin-polarised): 15 min on 32 vCPUs (AMD EPYC).", "r²SCAN single point with independent-particle optics, 2 runs (44 atoms, 64 k-points, spin-polarised): 2.0 min (1 k-point for the optics, 220 empty bands) and 23 min (290 empty bands) on 16 vCPUs (AMD EPYC).", "Together these used 15 vCPU-hours."]}}